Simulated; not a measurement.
{"formula": "AuBiAs", "space_group": "P3m1", "property": "relaxed structure and formation energy", "method": {"name": "r²SCAN", "program": "our DFT code", "known_error": "On compounds other than oxides and halides in our tests, it missed measured formation enthalpies by 0.06 eV per atom and volumes by 1.6% on average. Its competing phases and elements may have used any of our builds. Put on one zero, their energies agreed within 0.13 meV per atom in nine of ten, but about one magnetic run in fifty ended in another state."}, "notes": ["A learned potential took the relaxation's first steps, and DFT finished it. No distortion of lower symmetry was looked for, except any that an order of spins or orbitals brings, so the crystal may be unstable against one.", "The values with spin–orbit coupling rest on a further run, with no atom moved. All the others leave it out. In our tests on six compounds, our DFT code and VASP differed by 0.01 eV per atom on average in the coupling's effect on the formation energy.", "The hull is built from a list of measured and predicted phases of these elements, in the same method. Most of those were relaxed by a learned potential and then loosely by DFT, which in a few left the potential's cell as it was.", "In our tests the cohesive energies of 22 transition metals missed by 0.4 eV per atom on average, and a compound carries its elements' errors in proportion.", "Without spin–orbit coupling, which lowers free atoms of Tl, Pb, Bi and Po, the cohesive energy is too high.", "The states at the Fermi level are averaged over about 0.1 eV.", "The formation energy is relative to fcc Au, rhombohedral Bi and black As (not its usual form).", "Our list of phases has no other structure of this formula, so none was compared."], "structure": {"cell": {"a": 4.092, "c": 4.873}, "sites": [["Au", "1a", 0, 0, 0], ["Bi", "1b", "1/3", "2/3", 0.3413], ["As", "1c", "2/3", "1/3", 0.7572]], "relaxed_in": "r²SCAN", "before_relaxation": {"source": "a calculated one from the Alexandria database", "space_group": "P3m1", "cell": {"a": 4.143, "c": 4.883}, "sites": [["Au", "1a", 0, 0, 0], ["Bi", "1b", "1/3", "2/3", 0.3434], ["As", "1c", "2/3", "1/3", 0.7607]]}}, "values": {"formation_energy_eV_per_atom": 0.054, "energy_above_hull_meV_per_atom": 84, "cohesive_energy_eV_per_atom": 2.8, "band_gap_eV": 0.0, "states_at_fermi_level_per_eV_per_atom": 0.48, "unenhanced_sommerfeld_coefficient_mJ_per_K2_per_mol_of_atoms": 1.14, "density_g_per_cm3": 11.3, "volume_Å3_per_atom": 23.56, "magnetic_order": "none", "formation_energy_with_spin_orbit_eV_per_atom": 0.066, "band_gap_with_spin_orbit_eV": 0.0, "states_at_fermi_level_with_spin_orbit_per_eV_per_atom": 0.5, "dimensions_of_bonding": 3, "is_polar": true, "nearest_neighbours_Å": {"Au–As": 2.64, "Au–Bi": 2.89}, "neighbours": {"Au": "3 As at 2.64 Å and 3 Bi at 2.89 Å", "Bi": "3 Au at 2.89 Å and 3 As at 3.11 Å [3 more As at 3.70 Å]", "As": "3 Au at 2.64 Å and 3 Bi at 3.11 Å"}, "lowest_mixture_of_other_formulas": [{"formula": "AuBi", "space_group": "P6_3/mmc", "share_of_atoms": 0.4, "formation_energy_eV_per_atom": -0.012, "structure_is_from": "Alexandria"}, {"formula": "Au2As3", "space_group": "C2/m", "share_of_atoms": 0.333, "formation_energy_eV_per_atom": -0.048, "structure_is_by_analogy": true}, {"formula": "BiAs", "space_group": "R3m", "share_of_atoms": 0.267, "formation_energy_eV_per_atom": -0.033, "structure_is_by_analogy": true}], "energy_above_that_mixture_meV_per_atom": 84}, "notes_on_the_results": {"notes": ["Through its 3 As, Au shares edges with 3 Bi, and corners with 6 Au (Au–As–Au 101°) and 3 Bi. Through its 3 As, Bi shares edges with 3 Au, and corners with 3 Au and 6 Bi (Bi–As–Bi 82°).", "No lower state came from starting with parallel or opposed spins."]}, "run_times": {"relaxation_and_ground_state": ["The learned potential PET-MAD, first guess at the structure, which DFT may not use (3 atoms): 17 s on 4 vCPUs (Intel Xeon).", "Our DFT code, r²SCAN single point, 10 runs: from 4 s (3 atoms, 525 k-points, light settings) to 26 s (6 atoms, 288 k-points, spin-polarised, light settings) on 4 vCPUs, summing to 1.8 min.", "Our DFT code, r²SCAN relaxation, 2 runs (3 atoms): 8 s (486 k-points, 5 steps) and 16 s (648 k-points, 7 steps) on 4 vCPUs (AMD EPYC).", "Our DFT code, r²SCAN relaxation (3 atoms, 3,584 k-points, 7 steps): 43 s on 16 vCPUs (Intel Xeon).", "Our DFT code, r²SCAN single point with band energies (3 atoms, 800 k-points, bands at 376 k-points): 12 s on 4 vCPUs (Intel Xeon).", "Our DFT code, r²SCAN single point with density of states (3 atoms, 2,304 k-points): 18 s on 4 vCPUs (AMD EPYC).", "Our DFT code, r²SCAN+SOC single point with density of states (3 atoms, 2,304 k-points): 30 s on 16 vCPUs (Intel Xeon).", "Together these used 31 vCPU-minutes."]}}